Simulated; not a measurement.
{"formula": "MgCoMnF6", "space_group": "P-31c", "property": "refractive index and optical absorption", "method": {"name": "r²SCAN+U by independent particles, moved to HSE06's gap, without excitons, local fields, phonons or spin–orbit coupling", "program": "dft", "known_error": "We have no test on magnets, and in our tests on 54 other crystals with direct gaps over 1.2 eV, it missed the refractive index measured below the gap by 3% on average."}, "notes": ["In a magnet one shift for all transitions is crude, and those within an ion's own shell, which colour many such crystals, are missing.", "The onsets share the error of HSE06's gap. In our tests on 44 magnetic insulators of 3d metals, HSE06 missed the measured gap, mostly an edge of absorption, by 0.7 eV on average, and was usually too wide.", "The remaining notes are on the crystal's structure and ground state.", "In our tests on five chlorides and bromides, the gap in r²SCAN with a U was up to 1.5 eV too narrow. We have tested no fluoride, whose gap may be several eV too narrow.", "r²SCAN+U can choose the wrong magnetic order, or give one to a crystal that really has none."], "caution": "Some of these results are doubtful; see the notes after them.", "structure": {"cell": {"a": 5.193, "c": 9.076}, "sites": [["Mg", "2c", "1/3", "2/3", 0.25], ["Co", "2d", "2/3", "1/3", 0.25], ["Mn", "2b", 0, 0, 0], ["F", "12i", 0.0088, 0.3459, 0.1331]], "relaxed_in": "r²SCAN+U (U = 2.3 eV on Co and 1.7 eV on Mn)", "starting_structure": "a calculated one from the Alexandria database"}, "values": {"refractive_index_at_long_wavelengths": 1.48, "electronic_permittivity": 2.18, "refractive_index_at_589_nm": 1.49, "refractive_index_at_589_nm_by_polarisation": {"across c": 1.49, "along c": 1.47}, "birefringence_at_long_wavelengths": 0.02, "birefringence_at_589_nm": 0.021, "abbe_number": 77, "onset_of_direct_absorption_at_1_per_μm_eV": 6.03, "onset_above_band_gap_eV": 1.1, "onset_of_direct_absorption_at_10_per_μm_eV": 8.48, "direct_absorption_at_589_nm_per_μm": 0, "efficiency_of_an_ideal_solar_cell_0.5_μm_thick_by_direct_absorption_percent": 0.0}, "ground_state": {"method": "r²SCAN+U", "program": "dft", "energy_above_hull_meV_per_atom": 19, "magnetic_order": "ferrimagnetic"}, "notes_on_the_results": {"notes": ["Every transition is moved up by 1.30 eV, which makes the least direct gap 4.95 eV, as in HSE06. That is also its band gap, to within 0.02 eV.", "The transition across r²SCAN+U's least direct gap, at Γ, is forbidden or nearly so: its Kane energy 2|p|²/m is under 0.01 eV. No transition at that point up to 3.0 eV higher has a mean Kane energy of 1 eV.", "Direct absorption that is under 1 per μm, but can still matter in a thick piece, begins at the least direct gap of 4.95 eV.", "Some polarisation reaches 1 per μm at 5.05 eV, but from 5.32 to 6.02 eV none does, and only at 6.05 eV do they all. By axis, it is first reached at 6.05 eV across c and 5.05 eV along c. In between, the strongest absorption falls back to 0.03 per μm, at 5.46 eV.", "Up to 12 eV, the mean ε₂, smoothed by 0.1 eV, has 5 peaks, of which the lowest in energy and the most prominent are 0.38 at 6.3 eV, 0.30 at 7.6 eV, 0.58 at 8.6 eV and 1.5 at 10.3 eV.", "A weaker band lies below the main absorption, and the onset at 1 per μm may be either's."]}, "run_times": {"this_property": ["HSE06 single point (18 atoms, 32 k-points, spin-polarised): 27 s on 16 vCPUs (AMD EPYC).", "r²SCAN+U single point with independent-particle optics (18 atoms, 196 k-points, 155 bands, k·p interpolation between the k-points, spin-polarised): 40 s on 16 vCPUs (AMD EPYC).", "r²SCAN+U single point with independent-particle optics (18 atoms, 196 k-points, 1 k-point for the optics, 50 empty bands, spin-polarised): 29 s on 16 vCPUs (AMD EPYC).", "Together these used 26 vCPU-minutes."]}}